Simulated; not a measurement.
{"formula": "LaPtBi", "space_group": "P6_3mc", "property": "orbital make-up of the electronic states", "method": {"name": "r²SCAN+rVV10, with Löwdin's projections of the states", "program": "our DFT code", "known_error": "In our tests on 61 crystals, our DFT code and VASP agreed within 0.05 eV on a centre and 1 point on a share nine times in ten, but another choice of orbitals often changes a share by 10 to 60% of itself, and typically moves a centre by 0.1 eV, or by 0.3 for an early metal's d and 0.7 for a metal's p."}, "notes": ["Our DFT code projects the states on free atoms' orbitals, made orthogonal by Löwdin's method, and our own script averages over energy, so counts and shares are approximate.", "A shell's centre is the mean energy of the middle 80% of its filled states, over all its element's atoms, and its marks are the means around their 10% and 90% points. Its count includes its share of the bonds, so a formally empty shell has one too.", "Energies are from the Fermi level, and states are counted down to −12 eV, or −17 for La 5d, Bi 6s and Bi 6p. A shell may have gaps between its marks, so its centre is a mean and needn't be a level. Weight in a distant band can pull a mark far out, and the centre too.", "Densities of states are of both spins, and are converged to about 5%, except beside narrow peaks and in dips. Those at the Fermi level are averaged over about 0.1 eV, so beside a steep edge they take in its tail.", "The rest of the states lies in shells that aren't named, such as most elements' outer s, or in no orbital, as between the atoms. Most metals' empty p shells aren't projected on, so their neighbours' counts and shares take in part of that weight.", "The d shell of La is wide enough to take in part of the neighbours' states, so its weight in the filled states and at the Fermi level can be too high.", "The f shell of La is empty in the free atom, so its count is mixed in from other states, and its weight in the filled states and at the Fermi level depends much on the projection.", "These states are calculated without spin–orbit coupling, which would split Bi 6p and Pt 5d."], "structure": {"cell": {"a": 4.702, "c": 8.171}, "sites": [["La", "2a", 0, 0, 0], ["Pt", "2b", "1/3", "2/3", 0.1926], ["Bi", "2b", "1/3", "2/3", 0.7636]], "relaxed_in": "r²SCAN+rVV10", "starting_structure": "a calculated one from the Alexandria database"}, "values": {"filled_shells": {"La 5d": {"electrons_per_atom": 2.1, "centre_eV": -3.05, "lower_mark_eV": null, "upper_mark_eV": -1.1}, "La 4f": {"electrons_per_atom": 0.2, "centre_eV": -2.27, "lower_mark_eV": -4.7, "upper_mark_eV": -0.7}, "Pt 5d": {"electrons_per_atom": 9.1, "centre_eV": -3.49, "lower_mark_eV": -4.7, "upper_mark_eV": -2.0}, "Bi 6s": {"electrons_per_atom": 1.6, "centre_eV": -11.76, "lower_mark_eV": -12.0, "upper_mark_eV": -8.0}, "Bi 6p": {"electrons_per_atom": 3.4, "centre_eV": -3.37, "lower_mark_eV": -5.5, "upper_mark_eV": -1.2}}, "states_at_the_fermi_level_per_eV_per_atom": null, "mean_states_per_eV_per_atom_in_ranges_from_the_fermi_level": {"−1.5 to 0 eV": 0.47, "−0.3 to 0 eV": 0.038, "0 to 0.3 eV": 0.59, "0 to 1.5 eV": 0.72}, "shares_at_the_fermi_level_percent": {"La 5d": 62, "Pt 5d": 11, "Bi 6p": 9, "La 4f": 6, "Bi 6s": 1, "the rest": 12}, "states_at_the_fermi_level_per_eV_per_atom_of_its_element": null}, "ground_state": {"method": "r²SCAN+rVV10", "program": "our DFT code", "energy_above_hull_meV_per_atom": 68, "magnetic_order": "none"}, "notes_on_the_results": {"notes": ["Part of La 5d lies far down, among the s bands, which pull its lower mark down to −7.8 eV, so that isn't given as a value.", "No value is given for the states at the Fermi level, since the states vary too steeply with energy there for an average to describe them.", "Within 1.5 eV of the Fermi level the density of states, per eV and atom and averaged over about 0.1 eV, is highest (1.67) at the upper end of that range. Within 1.5 eV of the Fermi level it is lowest (0.035) at −0.15 eV.", "The remaining notes are on the crystal's structure and ground state.", "The crystal lies 68 meV per atom above another structure of this formula, one from the Materials Project in space group F-43m."]}, "run_times": {"this_property": ["Our DFT code, r²SCAN+rVV10 single point with density of states (6 atoms, 405 k-points, 2,048-point k-mesh for the density of states): 22 s on 16 vCPUs (Intel Xeon)."]}}